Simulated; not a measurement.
{"formula": "CoRhGa2", "space_group": "P4/mmm", "property": "altermagnetism and spin splitting", "method": {"name": "r²SCAN", "program": "dft", "known_error": "Its classing of a given order agreed with a second analysis for all 137 antiferromagnets in our tests, so it is as sure as the calculated order and structure."}, "notes": ["In the calculated order, spins are opposed in half of the Co–Co pairs at 2.93 Å and in all at 4.14 Å. The real crystal's pattern can be another.", "The remaining notes are on the crystal's structure and ground state.", "r²SCAN puts the magnetic metals Cr, Fe and Co too low in energy beside many of their compounds, so one that has been made can seem unstable, most of all where that element is among its competing phases.", "r²SCAN can give a metal moments that are too large, or that the real one lacks, and can choose the wrong order."], "caution": "The crystal's structure or ground state is in some doubt; see the notes after the results.", "structure": {"cell": {"a": 2.926, "c": 5.914}, "sites": [["Co", "1a", 0, 0, 0], ["Rh", "1b", 0, 0, 0.5], ["Ga", "2h", 0.5, 0.5, 0.2363]], "relaxed_in": "r²SCAN", "starting_structure": "a calculated one from the Alexandria database"}, "values": {"is_altermagnet": false, "largest_spin_moment_within_a_sphere_μB": 0.98}, "ground_state": {"method": "r²SCAN", "program": "dft", "energy_above_hull_meV_per_atom": 7, "magnetic_order": "antiferromagnetic"}, "notes_on_the_results": {"notes": ["It isn't an altermagnet, since a translation takes one spin's atoms to the other's, which makes the two spins' bands the same at every k-point. None of the orders that were searched is one.", "The remaining notes are on the crystal's structure and ground state.", "Learned potentials relaxed some other structures of this formula and put them higher, and DFT didn't calculate them, so one may still be lower.", "In its magnetic order, a distortion strains the crystal by up to 0.5%, which is averaged out in the structure that is given."]}}